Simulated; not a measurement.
{"step": "Mo(CH2CHCH2)Cp(CO)2* → Mo(cyclo[CCHCHCHCH])(CH2CHCH2)(CO)2* + H*", "covered_by": "H*, 18 in the cell, or 10.8 a nm²", "abbreviations": {"Cp": "cyclopentadienyl, C5H5"}, "face": "Mo(321)", "about": "Part of a network of reactions for the thermal atomic layer deposition of Mo on itself. The slab was cut from the crystal at rev-vdW-DF2's lattice (a = 3.149 Å), and is 8.2 Å thick, with its lowest 45% of atoms held. It has narrow (110) terraces, between close-packed steps. In rev-vdW-DF2's tests of this slab with Cl, CO and an adatom, a finer k-mesh than the energies' moved an energy of adsorption by up to 0.02 eV (0.9%), a wider cell (where the site was the same) by 0.010 eV (0.5%), and more held layers by 0.007 eV (0.4%), where the percentages are of those energies' mean size.", "method": "Plane-wave PAW DFT in our DFT code. rev-vdW-DF2 made the structures and vibrations, from starts that learned potentials proposed, and r²SCAN+rVV10, optB88-vdW and RPBE are single points on those structures. optB88-vdW is close kin to rev-vdW-DF2, so their agreement shows little. RPBE has no dispersion, so it binds large fragments too weakly, to the slab and to each other. A star marks what is adsorbed. Energies are electronic, with no zero-point energy unless they say so. PET-MAD ran with D3 dispersion. The slab is Mo99, with its lowest 45 atoms held, in a cell of 1.67 nm² by 25 Å, with a dipole correction. Its k-mesh is 2×2 shifted for structures and 2×2 shifted for energies, which are extrapolated from a Gaussian smearing of 0.2 eV. Each energy had a search for lower electronic states. rev-vdW-DF2's also tested for a magnet, and the other methods have spin only where it found one. In a bond or a structure the slab's atoms are marked (s) and the layer's (l), and z is from the slab's highest atom under the layer alone. Atoms count as bonded within 1.22 times the sum of their covalent radii plus 0.1 Å, and hollows of different stacking aren't told apart. Wavenumbers are with the slab held still, so by the reduced mass the stretch of a bond to one of its atoms is too low, by up to about half where that atom is much the lighter. The layer is held still too, so the stretch of a heavy atom's bond to one of its light atoms can be several times too low. The layer's copies are spectators, and whatever the equation names is added to them. Every structure has that same count, which stay whole on the slab but are arranged anew, and its energy is taken against the layer alone, as its own search arranged it, which needn't be the lowest way. What is added can squeeze the spectators into the rest of a small cell, which can cost more than on a wide face at this coverage. Only a metal atom that is added, bare or in a complex, may bond to spectators, and not if one of its ligands is their like. Any other bond to one counts as another species, and so as another step. Whether such a layer would form, or last at a process's temperature, isn't tested here. Each reactant and product is at its lowest found, in a cell of its own with the whole layer. But Mo(CH2CHCH2)Cp(CO)2* was sought by landing the free molecule, so a lower form may lie behind a barrier. A path may pass through such a form, and the values still count from the given one.", "the_layer_alone_in_rev-vdW-DF2": {"copies_by_their_bonds": {"H to 2 Mo": 9, "H to 3 Mo": 9}}, "search": "The learned potential PET-MAD began 18 scans and 40 guesses with the bonds half made, tried tops in 64 further arrangements of the spectators, and refined the lowest. A further search put DFT's top on the clean face among the spectators. DFT tried only the lowest few paths, and a lower one may exist. Moves between sites, of the spectators too, are taken to be faster than the step.", "known_errors": ["Against 15 barriers of small molecules on Ru, Rh, Ir and NiAl, derived from measurements (three are those of functionals that match molecular beams, one of them RPBE), the mean absolute error was 0.41 eV (46% of the mean size) in rev-vdW-DF2, 0.50 (55%) in r²SCAN+rVV10, 0.35 (39%) in optB88-vdW and 0.16 (18%) in RPBE. On average rev-vdW-DF2 put the 7 from the gas 0.56 eV (77%) too low, the 5 splittings on the surface 0.29 eV (31%) too low and the 3 recombinations 0.28 eV (22%) too high. In rev-vdW-DF2, 29 differences between them of over 0.2 eV (0.87 on average) were 58% off, and 86% had the right sign. So rev-vdW-DF2 missed our pass mark (0.2 eV and 25%, with differences under 50% off and 85% right in sign). RPBE met it. Trends between faces are barely tested. No measured case had a halogen, a precursor or a large ligand, or was on Mo or a silicide.", "In all 26 whole reactions that were checked against tabulated enthalpies (of metal halides, carbonyls and RuO₄), all four methods put the way from the gaseous precursor to the film too far uphill, by a mean 1.6 to 1.9 eV a molecule (47% to 57% of the mean size). Their spread doesn't show this error, and how it's shared among the steps is unknown.", "That check is of clean faces. Among spectators only two values were checked, water's binding among O on Ru and CO's barrier to burning among O on Rh (with 0.44 of a layer, against the measured 0.5), and the mean absolute error was 0.18 eV (20% of the mean size) in rev-vdW-DF2, 0.33 (37%) in r²SCAN+rVV10, 0.18 (21%) in optB88-vdW and 0.27 (30%) in RPBE. These are too few for a pass.", "A lower arrangement may exist. A fragment that is no step's reactant has seldom had such a start.", "Of 161 random states and tops on covered faces, a search twice as long from another seed found one lower by over 0.1 eV for 29 (18%), by 1.12 eV at most, and only a higher one for 25. It found one for 1 of the 2 that had none.", "In 14 random cases with no spin in the narrower cells, VASP's r²SCAN+rVV10 gave the saddles' heights over their two ends within 0.008 eV of this program's on average (1.0% of their mean size), and 0.04 eV at worst."], "outcome": "The top is a saddle that was converged on DFT's forces, with a negative curvature along its mode. DFT relaxations from its two sides gave the structures before and after it. Those could stop at 0.05 eV/Å, so either may be a shelf and no true minimum.", "top_above_the_reactants_eV": {"covered": {"r²SCAN+rVV10": 1.03, "optB88-vdW": 0.7, "RPBE": 0.34}, "clean": {"rev-vdW-DF2": 0.93, "r²SCAN+rVV10": 0.95, "optB88-vdW": 1.02, "RPBE": 0.99}}, "top_above_the_free_molecule_eV": {"covered": {"rev-vdW-DF2": -2.11, "r²SCAN+rVV10": -2.54, "optB88-vdW": -1.61, "RPBE": 1.08, "range": "3.62 eV, 197% of their mean size (0.93 eV without RPBE)", "signs": "differ, but only by RPBE's"}, "clean": {"rev-vdW-DF2": -4.76, "r²SCAN+rVV10": -5.41, "optB88-vdW": -4.16, "RPBE": -1.36}}, "rise_of_the_top_from_the_clean_face_eV": {"rev-vdW-DF2": 2.64, "r²SCAN+rVV10": 2.87, "optB88-vdW": 2.55, "RPBE": 2.44, "range": "0.43 eV, 16% of their mean size (0.32 eV without RPBE)", "signs": "agree"}, "entrance": "PET-MAD pressed the molecule through the layer onto the slab and lifted it off in several ways, and DFT relaxed only the highest point of the lowest one or two, with the height of its centre held and springs that keep its bonds from stretching far, which can raise it. A point whose layer then moved by over 0.8 Å is passed over, so the easiest way in may be lower. It lay 2.3 Å from the slab, and at -0.33 eV against the free molecule in rev-vdW-DF2. So no clear barrier over the gas was seen, but the potential may hide one further in. The layer moved by up to 0.3 Å in that relaxation, so a point further in may lie higher.", "rates": {"about": "By transition-state theory, at kT/h over the highest in free energy of the top and the two sides, with no tunnelling, diffusion or count of equivalent paths. Where two fragments meet, a constant is per site, and is to be multiplied by both coverages. The adsorbate's atoms vibrate harmonically on a rigid slab, with imaginary modes and those under 50 cm⁻¹ raised to that, which understates the entropy of what is loosely bound. They leave out the layer's own vibrations and the entropy of its arrangements. The products apart have no energy here, so no rise to them is counted.", "°C": [200, 300, 400], "forward": {"rev-vdW-DF2_zero_point_change_to_the_top_eV": -0.07, "rev-vdW-DF2_prefactor_over_the_top_at_300_°C_per_s": "8.9e+13", "log10_rate_constant_per_s": {"rev-vdW-DF2": [4.6, 6.3, 7.5], "r²SCAN+rVV10": [3.6, 5.5, 6.9], "optB88-vdW": [7.2, 8.5, 9.4], "RPBE": [11.0, 11.6, 12.0], "range": [7.4, 6.1, 5.1], "range_without_RPBE": [3.6, 3.0, 2.5]}}, "from_the_gas": {"about": "Of an ideal gas that is trapped at every collision, and then either leaves or takes this step, on 15 sites a nm². It assumes a free way to where the path begins, which may be a ready hole in the layer, so the real chance may be orders of magnitude lower.", "collisions_per_site_and_s_at_10_Pa": [5000.0, 4600.0, 4200.0], "log10_chance_per_collision_if_the_way_in_is_free": {"rev-vdW-DF2": [0.0, 0.0, 0.0], "r²SCAN+rVV10": [0.0, 0.0, 0.0], "optB88-vdW": [0.0, 0.0, 0.0], "RPBE": [-16.6, -14.9, -13.7], "range": [16.6, 14.9, 13.7], "range_without_RPBE": [0.0, 0.0, 0.0]}}}, "in_rev-vdW-DF2": {"apart": {"Mo(CH2CHCH2)Cp(CO)2*": "Mo to 6 Mo; C to 3 Mo (×3); H to 1 Mo (×3); C to 1 Mo (×5); C to 2 Mo (×2); O to 1 Mo (×2)", "H*": "H to 2 Mo"}, "along_the_path": {"before": {"eV_against_the_top_on_the_structures_mesh": -0.03, "parting_C10–H11_Å": 1.16, "bonded": "Mo to 3 Mo; C to 1 Mo (×5); C to 2 Mo; O to 2 Mo (×2); C to 3 Mo"}, "top": {"eV_against_the_top_on_the_structures_mesh": 0.0, "parting_C10–H11_Å": 1.38, "bonded": "Mo to 4 Mo; C to 1 Mo (×4); C to 2 Mo (×2); O to 2 Mo (×2); C to 3 Mo"}, "after": {"eV_against_the_top_on_the_structures_mesh": -0.78, "parting_C10–H11_Å": 2.83, "bonded": "Mo to 3 Mo; C to 1 Mo (×4); H to 2 Mo; C to 2 Mo (×2); O to 2 Mo (×2); C to 3 Mo"}}, "at_the_top": {"bonds_to_the_slab_Å": {"Mo1–Mo(s)": [2.75, 2.76, 3.12, 3.46], "C10–Mo(s)": [2.36], "C12–Mo(s)": [2.39], "C14–Mo(s)": [2.39, 2.67], "C16–Mo(s)": [2.32], "C18–Mo(s)": [2.29], "C20–Mo(s)": [2.17, 2.69], "O21–Mo(s)": [2.31, 2.33], "C22–Mo(s)": [2.12, 2.23, 2.28], "O23–Mo(s)": [2.08, 2.33]}, "own_bonds_Å": {"Mo1–C2": 2.39, "Mo1–C5": 2.35, "C2–C5": 1.4, "Mo1–C7": 2.38, "C5–C7": 1.41, "Mo1–C10": 2.3, "Mo1–H11": 1.91, "C10–H11": 1.38, "C10–C12": 1.45, "C12–C14": 1.44, "C14–C16": 1.43, "C10–C18": 1.46, "C16–C18": 1.43, "Mo1–C20": 1.99, "C20–O21": 1.29, "Mo1–C22": 2.07, "C22–O23": 1.34}, "bader_charge_e": -2.21, "bader_charges_e": {"Mo1": 1.17, "C2": -0.16, "C5": -0.08, "C7": -0.2, "C10": -0.3, "C12": -0.18, "C14": -0.2, "C16": -0.12, "C18": -0.2, "C20": 0.1, "O21": -1.14, "C22": -0.21, "O23": -1.04}, "work_function_eV": {"the_layer_alone": 5.09, "with_it": 4.48}, "wavenumbers_cm-1": "444i 60 100 109 121 134 147 150 157 177 199 242 273 283 293 318 322 329 376 392 401 419 431 469 488 519 553 556 614 655 709 753 761 791 796 799 828 844 861 890 904 964 986 994 998 1031 1063 1117 1132 1164 1204 1236 1250 1274 1314 1349 1359 1388 1456 1506 2988 3041 3048 3051 3068 3096 3118 3133 3147", "to_the_nearest_spectators_Å": ["H15–H(l) 2.50", "H13–H(l) 2.60", "C18–H(l) 2.73"], "structure_Å": "Mo1 0.00 0.00 1.38; C2 -0.17 0.86 3.60; H3 0.68 1.41 4.01; H4 -1.11 1.41 3.54; C5 -0.16 -0.54 3.67; H6 0.75 -1.02 4.04; C7 -1.10 -1.36 3.00; H8 -0.96 -2.44 3.02; H9 -2.13 -1.04 2.90; C10 1.80 -1.39 1.75; H11 1.16 -1.26 0.54; C12 3.20 -1.01 1.79; H13 3.56 0.01 1.69; C14 3.98 -2.15 2.18; H15 5.04 -2.15 2.45; C16 3.10 -3.26 2.36; H17 3.39 -4.26 2.68; C18 1.77 -2.80 2.10; H19 0.86 -3.38 2.31; C20 1.21 1.54 1.06; O21 2.10 2.43 1.37; C22 -1.86 0.87 1.18; O23 -2.65 1.79 1.75; Mo(s) 0.39 -1.87 -1.50; Mo(s) -1.70 -0.22 -0.76; Mo(s) 0.75 1.12 -1.02; Mo(s) -1.21 2.58 0.11; Mo(s) 2.90 -2.69 0.12; Mo(s) 5.20 -1.38 -0.07; Mo(s) 1.08 4.02 0.01; Mo(s) 3.04 2.49 -0.74; Mo(s) -3.79 1.36 0.06; H(l) 6.88 -1.72 0.81; H(l) 5.75 0.40 0.34; H(l) 1.89 -5.24 0.89"}}, "notes": ["In RPBE the reactant lies above the free molecule at this structure, so barriers and rates from that state mean little there."], "doubts": ["Some of these results are doubtful; see the notes after them."], "notes_on_the_results": {"doubts": ["Mo(CH2CHCH2)Cp(CO)2* has a ring that lies on the surface, and holds its Mo by only one carbon, so it's well on the way to splitting.", "Mo(CH2CHCH2)Cp(CO)2* on the clean face has a ring that lies on the slab, and holds its Mo by only one carbon, so it's well on the way to splitting.", "In rev-vdW-DF2 1 of 5 starts of Mo(CH2CHCH2)Cp(CO)2* on the clean face didn't stay as they were. The lowest of those became MoCp(CO)2* + CH2CHCH2*, 0.60 eV above the given state, which may be short-lived."]}, "run_times": ["a search for a fragment's layers with the learned potential PET-MAD (139 atoms): 1,909 s on 16 vCPUs (AMD EPYC).", "anneals by molecular dynamics, and relaxations with a learned potential, and not DFT (117 atoms): 124 s on one shared H100.", "relaxations with a learned potential, and not DFT (117 atoms): 2 s on one shared H100.", "rev-vdW-DF2 relaxation of a slab in our DFT code, 4 runs (117 atoms): 101 to 269 s each on 16 vCPUs (AMD EPYC, Intel Xeon).", "rev-vdW-DF2 single point on a slab in our DFT code, with a search for lower electronic states, 4 runs (117 to 140 atoms): 66 to 809 s each on 16 vCPUs (AMD EPYC).", "a search for a fragment's poses with the learned potential PET-MAD (122 atoms): 4,320 s on 16 vCPUs (Intel Xeon).", "a search for a step's saddles with the learned potential PET-MAD, 3 runs (122 to 140 atoms): 653 to 3,170 s each on 16 vCPUs (Intel Xeon).", "a search for a fragment's poses among spectators with the learned potential PET-MAD (140 atoms): 3,074 s on 16 vCPUs (Intel Xeon).", "rev-vdW-DF2 search for a saddle and its ends in our DFT code, with the learned potential PET-MAD choosing the steps, 3 runs (140 atoms): 491 to 3,582 s each on 16 vCPUs (AMD EPYC, Intel Xeon).", "r²SCAN+rVV10 single point on a slab in our DFT code, with a search for lower electronic states, 2 runs (117 to 140 atoms): 314 to 380 s each on 16 vCPUs (AMD EPYC).", "optB88-vdW single point on a slab in our DFT code, with a search for lower electronic states, 2 runs (117 to 140 atoms): 72 to 121 s each on 16 vCPUs (AMD EPYC, Intel Xeon).", "RPBE single point on a slab in our DFT code, with a search for lower electronic states, 2 runs (117 to 140 atoms): 68 to 104 s each on 16 vCPUs (AMD EPYC, Intel Xeon).", "rev-vdW-DF2 force constants of an adsorbate by finite differences in our DFT code, 4 runs (140 atoms): 1,529 to 2,426 s each on 16 vCPUs (Intel Xeon)."]}